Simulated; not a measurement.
{"material": "amorphous Ta₀.₇Sr₀.₃O₂.₀₅ on Ge", "family": "amorphous insulators on silicon, germanium and other cubic channels", "design": {"channel": "Ge", "host": "Ta", "guest": "Sr", "share": 0.3, "nitrogen": 0}, "what": "one periodic stack of amorphous Ta₀.₇Sr₀.₃O₂.₀₅ and Ge(001), with two interfaces", "formula": "Sr12Ta28Ge88O98", "method": "A stack is periodic, with two abrupt interfaces on Ge(001), and has no native oxide, interlayer, hydrogen or fixed charge. The insulator has just enough extra anions to take the electrons of the faces' cut bonds. The insulator was melted and quenched between the faces by the learned potential PET-MAD, with every mass set to 25 u, under restraints that keep the channel whole, its back bonds free of anions, the anions apart and the film unpolarised. Then r²SCAN relaxed it for up to about eight steps at one k-point, with the channel's inner planes held, and lined up the two sides by the potentials at their atoms. The insulator's edges are medians over 6 cells of the glass alone, which PET-MAD quenched and r²SCAN relaxed. They are from PBE0 with 1/ε∞ of exact exchange, in one snapshot of PET-MAD's zero-point and 300 K vibrations. The channel's edges are HSE06's at r²SCAN's lattice, with the valence edge raised as spin–orbit coupling raises r²SCAN's. The code is our DFT code, but for the channel's lattice and spin–orbit shift and the glass's ε∞, which are VASP's.", "check_against_measurements": {"summary": "This method failed its check, against internal photoemission from one group on 12 channels and photoemission from seven groups on silicon. Between channels, a change in the insulator's conduction edge over the channel's valence edge was 0.68 eV off (root mean square), where 0.5 was allowed and predicting no change gives 0.70. A change of insulator was 0.69 eV off for electrons, against 0.64, and 0.87 for holes, against 0.92. Without silica, both were about twice as far off as predicting no change. Against internal photoemission, the conduction edges of insulators other than silica lay 0.5 eV too low on silicon, on average, and 0.5 eV too high on germanium. Barriers for holes were 0.7 eV too high on average, and Al₂O₃'s and HfO₂'s on silicon 0.9 to 2.3 eV too high. Nine of the alloy channels weren't compared, SiGe among them. The channel's gap, which the barrier for electrons subtracts, is unchecked, as are the density, the permittivity and the bonds.", "properties": {}}, "caveats": ["The potential feels no long-range field, and it sets where the ions near the interface end up, and so the interface's dipole. Melting eight pairs again in r²SCAN moved their mean barriers by up to 0.7 eV, and the standard errors leave that out.", "A stack has a gap if r²SCAN gives it over 0.3 eV at its one k-point. The others are averaged in, and the mean is unsound if they are the majority.", "By our own rule, a cell is partly crystallised if its cations' strongest Bragg peak is over half a perfect crystal's. Glassy ones have 0.15 to 0.4 of it, and some lie between.", "The hybrid's gaps of these glasses can miss those of real films by about 2 eV either way. Silica's is 9.9 eV against a measured 8.9 (Afanas'ev and Stesmans, 2000)."], "this_stack": {"electron_barrier_ev": 2.215, "hole_barrier_ev": 3.296, "r2scan_gap_at_one_k_point_ev": 0.952}, "mean_of_all_stacks": {"electron_barrier_ev": 2.226, "hole_barrier_ev": 3.285, "percent_with_a_gap": 100.0}, "partly_crystallised": false, "strongest_bragg_peak_of_the_cations": 0.218, "mean_atom_of_the_channel_faces": {"bonds_to_insulator_anions": 2.0, "bonds_to_insulator_cations": 0.0, "bonds_along_the_face": 0.0, "share_with_under_four_bonds": 0.0}, "largest_force_left_ev_angstrom": 0.037, "quench_ps": 13.8, "structure_from_learned_potential": {"lattice_angstrom": [[11.361, 0.0, 0.0], [0.0, 11.361, 0.0], [0.0, 0.0, 33.145]], "sites_fractional": [["Ge", 0.0282, 0.0218, 0.4292], ["Ge", 0.2403, 0.2276, 0.4254], ["Ge", 0.0346, 0.5191, 0.43], ["Ge", 0.2394, 0.7401, 0.4251], ["Ge", 0.5241, 0.0101, 0.422], ["Ge", 0.7438, 0.2239, 0.4316], ["Ge", 0.5231, 0.527, 0.431], ["Ge", 0.7366, 0.7305, 0.4267], ["Ge", 0.1319, 0.3747, 0.3857], ["Ge", 0.3746, 0.1168, 0.3832], ["Ge", 0.1253, 0.8769, 0.3849], ["Ge", 0.381, 0.6257, 0.3855], ["Ge", 0.6302, 0.3731, 0.3909], ["Ge", 0.8812, 0.1236, 0.3861], ["Ge", 0.6344, 0.8696, 0.3823], ["Ge", 0.8797, 0.6165, 0.3879], ["Ge", 0.0009, 0.253, 0.3437], ["Ge", 0.2489, 0.9967, 0.3415], ["Ge", 0.9967, 0.7495, 0.3443], ["Ge", 0.2545, 0.501, 0.3432], ["Ge", 0.5012, 0.2534, 0.3449], ["Ge", 0.7562, 0.0017, 0.3424], ["Ge", 0.5004, 0.7511, 0.3422], ["Ge", 0.7504, 0.4961, 0.3449], ["Ge", 0.125, 0.125, 0.2999], ["Ge", 0.375, 0.375, 0.2999], ["Ge", 0.125, 0.625, 0.2999], ["Ge", 0.375, 0.875, 0.2999], ["Ge", 0.625, 0.125, 0.2999], ["Ge", 0.875, 0.375, 0.2999], ["Ge", 0.625, 0.625, 0.2999], ["Ge", 0.875, 0.875, 0.2999], ["Ge", 0.0, 0.0, 0.2571], ["Ge", 0.25, 0.25, 0.2571], ["Ge", 0.0, 0.5, 0.2571], ["Ge", 0.25, 0.75, 0.2571], ["Ge", 0.5, 0.0, 0.2571], ["Ge", 0.75, 0.25, 0.2571], ["Ge", 0.5, 0.5, 0.2571], ["Ge", 0.75, 0.75, 0.2571], ["Ge", 0.125, 0.375, 0.2142], ["Ge", 0.375, 0.125, 0.2142], ["Ge", 0.125, 0.875, 0.2142], ["Ge", 0.375, 0.625, 0.2142], ["Ge", 0.625, 0.375, 0.2142], ["Ge", 0.875, 0.125, 0.2142], ["Ge", 0.625, 0.875, 0.2142], ["Ge", 0.875, 0.625, 0.2142], ["Ge", 0.0, 0.25, 0.1714], ["Ge", 0.25, 0.0, 0.1714], ["Ge", 0.0, 0.75, 0.1714], ["Ge", 0.25, 0.5, 0.1714], ["Ge", 0.5, 0.25, 0.1714], ["Ge", 0.75, 0.0, 0.1714], ["Ge", 0.5, 0.75, 0.1714], ["Ge", 0.75, 0.5, 0.1714], ["Ge", 0.125, 0.125, 0.1285], ["Ge", 0.375, 0.375, 0.1285], ["Ge", 0.125, 0.625, 0.1285], ["Ge", 0.375, 0.875, 0.1285], ["Ge", 0.625, 0.125, 0.1285], ["Ge", 0.875, 0.375, 0.1285], ["Ge", 0.625, 0.625, 0.1285], ["Ge", 0.875, 0.875, 0.1285], ["Ge", 0.0011, 0.0, 0.086], ["Ge", 0.2505, 0.2495, 0.0817], ["Ge", 0.0019, 0.495, 0.0849], ["Ge", 0.2595, 0.7442, 0.0898], ["Ge", 0.4989, 0.0033, 0.0834], ["Ge", 0.748, 0.2512, 0.0859], ["Ge", 0.5008, 0.5013, 0.0835], ["Ge", 0.7465, 0.7532, 0.0831], ["Ge", 0.126, 0.3774, 0.0378], ["Ge", 0.3729, 0.1215, 0.0365], ["Ge", 0.1404, 0.8721, 0.051], ["Ge", 0.3798, 0.6358, 0.0428], ["Ge", 0.6258, 0.3743, 0.0408], ["Ge", 0.8689, 0.1212, 0.0445], ["Ge", 0.6243, 0.8824, 0.0388], ["Ge", 0.8767, 0.6229, 0.0431], ["Ge", 0.9844, 0.2473, 0.0003], ["Ge", 0.2665, 0.9587, 0.9988], ["Ge", 0.0232, 0.7451, 0.0103], ["Ge", 0.2251, 0.5446, 0.0021], ["Ge", 0.519, 0.2361, 0.9962], ["Ge", 0.7355, 0.0252, 0.9938], ["Ge", 0.49, 0.7688, 0.9959], ["Ge", 0.778, 0.477, 0.9981], ["Ta", 0.1324, 0.267, 0.7747], ["O", 0.7055, 0.567, 0.5941], ["O", 0.1171, 0.6467, 0.9821], ["O", 0.3741, 0.5041, 0.5568], ["O", 0.2618, 0.9304, 0.6223], ["Ta", 0.0823, 0.4985, 0.5307], ["O", 0.6409, 0.1627, 0.8462], ["O", 0.5298, 0.9938, 0.733], ["Sr", 0.9854, 0.1741, 0.5182], ["O", 0.5789, 0.7167, 0.9588], ["Sr", 0.5915, 0.8307, 0.5958], ["O", 0.8776, 0.7318, 0.7599], ["Ta", 0.47, 0.1489, 0.8604], ["O", 0.0362, 0.0319, 0.8894], ["O", 0.7313, 0.0213, 0.6405], ["O", 0.7669, 0.2903, 0.6525], ["O", 0.463, 0.2871, 0.8188], ["O", 0.0091, 0.3561, 0.8048], ["O", 0.269, 0.8329, 0.547], ["O", 0.0091, 0.4604, 0.4785], ["Ta", 0.8729, 0.8775, 0.5138], ["O", 0.7979, 0.0079, 0.5311], ["Sr", 0.3234, 0.1731, 0.6711], ["Ta", 0.389, 0.3489, 0.7718], ["O", 0.134, 0.2608, 0.6537], ["O", 0.4579, 0.2859, 0.5364], ["O", 0.6318, 0.9084, 0.8769], ["O", 0.4949, 0.9512, 0.4701], ["O", 0.9217, 0.0482, 0.6095], ["O", 0.69, 0.8725, 0.7005], ["O", 0.4012, 0.5054, 0.7618], ["O", 0.3986, 0.761, 0.8607], ["O", 0.7561, 0.5057, 0.945], ["O", 0.947, 0.61, 0.628], ["O", 0.6671, 0.8599, 0.7912], ["Ta", 0.1706, 0.4037, 0.6354], ["O", 0.4751, 0.3094, 0.9524], ["O", 0.0457, 0.5814, 0.8432], ["Ta", 0.6488, 0.3223, 0.696], ["O", 0.9374, 0.5721, 0.5472], ["O", 0.9214, 0.9787, 0.7742], ["O", 0.2937, 0.981, 0.7054], ["O", 0.0129, 0.2099, 0.7369], ["O", 0.4563, 0.7698, 0.7013], ["O", 0.7335, 0.1365, 0.7158], ["O", 0.4849, 0.9574, 0.5477], ["Sr", 0.7288, 0.734, 0.9112], ["O", 0.791, 0.9984, 0.9426], ["O", 0.5474, 0.1839, 0.6705], ["O", 0.9756, 0.9769, 0.4763], ["O", 0.8063, 0.8091, 0.4651], ["Ta", 0.9612, 0.9011, 0.8551], ["O", 0.1364, 0.0525, 0.5586], ["O", 0.0384, 0.8553, 0.6255], ["O", 0.6631, 0.2051, 0.5818], ["O", 0.3753, 0.8658, 0.9774], ["O", 0.1611, 0.1422, 0.806], ["Ta", 0.3415, 0.8726, 0.6696], ["O", 0.302, 0.8151, 0.4655], ["O", 0.1942, 0.3674, 0.5183], ["O", 0.4515, 0.4887, 0.4763], ["O", 0.3359, 0.2828, 0.4622], ["Ta", 0.9377, 0.4707, 0.8368], ["O", 0.1906, 0.2975, 0.9436], ["O", 0.7713, 0.2213, 0.9111], ["O", 0.8838, 0.3585, 0.9774], ["O", 0.4473, 0.8175, 0.7837], ["O", 0.2343, 0.3818, 0.8001], ["Ta", 0.0875, 0.689, 0.6496], ["Sr", 0.5527, 0.3988, 0.5965], ["Sr", 0.6776, 0.345, 0.8015], ["O", 0.1336, 0.6354, 0.442], ["Sr", 0.266, 0.5966, 0.8359], ["O", 0.3417, 0.2168, 0.8867], ["O", 0.191, 0.6126, 0.5253], ["O", 0.9286, 0.9791, 0.6971], ["Ta", 0.5725, 0.8247, 0.741], ["O", 0.4914, 0.9524, 0.6511], ["O", 0.7813, 0.765, 0.5455], ["Ta", 0.0024, 0.9788, 0.943], ["O", 0.0103, 0.8461, 0.5454], ["O", 0.8252, 0.2022, 0.7911], ["O", 0.7502, 0.3995, 0.7301], ["O", 0.9555, 0.8378, 0.9082], ["O", 0.1232, 0.8314, 0.7487], ["O", 0.7956, 0.235, 0.4798], ["O", 0.8004, 0.7919, 0.623], ["O", 0.3334, 0.3968, 0.6382], ["O", 0.2305, 0.7433, 0.6764], ["Ta", 0.5184, 0.8363, 0.8376], ["Sr", 0.2628, 0.9468, 0.786], ["O", 0.6516, 0.6705, 0.75], ["O", 0.2721, 0.2621, 0.7378], ["Ta", 0.7476, 0.7055, 0.801], ["Sr", 0.3955, 0.5685, 0.6885], ["Ta", 0.7054, 0.0633, 0.8885], ["O", 0.9543, 0.865, 0.9845], ["O", 0.6275, 0.635, 0.4477], ["Ta", 0.8285, 0.3699, 0.9154], ["O", 0.4568, 0.7199, 0.5302], ["Sr", 0.1247, 0.2195, 0.8796], ["Sr", 0.7981, 0.6001, 0.7007], ["O", 0.3148, 0.5028, 0.9623], ["O", 0.3047, 0.4494, 0.8815], ["Ta", 0.3604, 0.3833, 0.5094], ["O", 0.0977, 0.8725, 0.8294], ["O", 0.6193, 0.1244, 0.4397], ["O", 0.5407, 0.0953, 0.9079], ["O", 0.6395, 0.1448, 0.9829], ["Ta", 0.8732, 0.1221, 0.7487], ["O", 0.1331, 0.5314, 0.6711], ["O", 0.8194, 0.5442, 0.8031], ["O", 0.6242, 0.6891, 0.8406], ["O", 0.8986, 0.2672, 0.5757], ["O", 0.1048, 0.4339, 0.5846], ["Ta", 0.4056, 0.8643, 0.5109], ["Ta", 0.3269, 0.3658, 0.9278], ["Ta", 0.8369, 0.6509, 0.585], ["O", 0.1625, 0.9703, 0.9582], ["Ta", 0.1424, 0.9087, 0.5784], ["Ta", 0.8021, 0.1882, 0.609], ["O", 0.8514, 0.7752, 0.8398], ["Ta", 0.8825, 0.9262, 0.6443], ["O", 0.4144, 0.6961, 0.6129], ["O", 0.9772, 0.3814, 0.8904], ["O", 0.1785, 0.6806, 0.6003], ["O", 0.8334, 0.0204, 0.856], ["Ta", 0.3257, 0.661, 0.5678], ["O", 0.7752, 0.4381, 0.8672], ["Sr", 0.6102, 0.1228, 0.5179], ["O", 0.5252, 0.3056, 0.7394], ["O", 0.9694, 0.7524, 0.688], ["O", 0.4339, 0.0046, 0.8355], ["O", 0.9909, 0.1431, 0.9603], ["O", 0.5805, 0.4496, 0.6703], ["Ta", 0.6108, 0.0322, 0.6846], ["O", 0.1255, 0.1382, 0.448], ["Ta", 0.9725, 0.8501, 0.7378]]}, "structure_after_r2scan": {"lattice_angstrom": [[11.361, 0.0, 0.0], [0.0, 11.361, 0.0], [0.0, 0.0, 33.145]], "sites_fractional": [["Ge", 0.0211, 0.0258, 0.4297], ["Ge", 0.2366, 0.2271, 0.4265], ["Ge", 0.0301, 0.5224, 0.4288], ["Ge", 0.2329, 0.7432, 0.425], ["Ge", 0.5193, 0.0112, 0.4217], ["Ge", 0.7359, 0.2275, 0.431], ["Ge", 0.5193, 0.5325, 0.4286], ["Ge", 0.7321, 0.7313, 0.4258], ["Ge", 0.1307, 0.376, 0.3868], ["Ge", 0.3704, 0.118, 0.3835], ["Ge", 0.1199, 0.8797, 0.3856], ["Ge", 0.3769, 0.6318, 0.3853], ["Ge", 0.6258, 0.3757, 0.3905], ["Ge", 0.8769, 0.1279, 0.3865], ["Ge", 0.6312, 0.8722, 0.3824], ["Ge", 0.8766, 0.6195, 0.3873], ["Ge", 0.001, 0.2532, 0.3434], ["Ge", 0.2469, 0.996, 0.3413], ["Ge", 0.9962, 0.7502, 0.3435], ["Ge", 0.2539, 0.5013, 0.343], ["Ge", 0.4999, 0.2526, 0.3444], ["Ge", 0.7558, 0.0022, 0.3421], ["Ge", 0.5001, 0.7521, 0.3414], ["Ge", 0.749, 0.4962, 0.3441], ["Ge", 0.125, 0.125, 0.2999], ["Ge", 0.375, 0.375, 0.2999], ["Ge", 0.125, 0.625, 0.2999], ["Ge", 0.375, 0.875, 0.2999], ["Ge", 0.625, 0.125, 0.2999], ["Ge", 0.875, 0.375, 0.2999], ["Ge", 0.625, 0.625, 0.2999], ["Ge", 0.875, 0.875, 0.2999], ["Ge", 0.0, 0.0, 0.2571], ["Ge", 0.25, 0.25, 0.2571], ["Ge", 0.0, 0.5, 0.2571], ["Ge", 0.25, 0.75, 0.2571], ["Ge", 0.5, 0.0, 0.2571], ["Ge", 0.75, 0.25, 0.2571], ["Ge", 0.5, 0.5, 0.2571], ["Ge", 0.75, 0.75, 0.2571], ["Ge", 0.125, 0.375, 0.2142], ["Ge", 0.375, 0.125, 0.2142], ["Ge", 0.125, 0.875, 0.2142], ["Ge", 0.375, 0.625, 0.2142], ["Ge", 0.625, 0.375, 0.2142], ["Ge", 0.875, 0.125, 0.2142], ["Ge", 0.625, 0.875, 0.2142], ["Ge", 0.875, 0.625, 0.2142], ["Ge", 0.0, 0.25, 0.1714], ["Ge", 0.25, 0.0, 0.1714], ["Ge", 0.0, 0.75, 0.1714], ["Ge", 0.25, 0.5, 0.1714], ["Ge", 0.5, 0.25, 0.1714], ["Ge", 0.75, 0.0, 0.1714], ["Ge", 0.5, 0.75, 0.1714], ["Ge", 0.75, 0.5, 0.1714], ["Ge", 0.125, 0.125, 0.1285], ["Ge", 0.375, 0.375, 0.1285], ["Ge", 0.125, 0.625, 0.1285], ["Ge", 0.375, 0.875, 0.1285], ["Ge", 0.625, 0.125, 0.1285], ["Ge", 0.875, 0.375, 0.1285], ["Ge", 0.625, 0.625, 0.1285], ["Ge", 0.875, 0.875, 0.1285], ["Ge", 1.0, 0.9999, 0.0868], ["Ge", 0.2493, 0.2496, 0.0823], ["Ge", 0.0013, 0.4935, 0.0848], ["Ge", 0.259, 0.7446, 0.09], ["Ge", 0.498, 0.003, 0.0838], ["Ge", 0.7479, 0.2507, 0.086], ["Ge", 0.5004, 0.5009, 0.0844], ["Ge", 0.7465, 0.7516, 0.0838], ["Ge", 0.1248, 0.3748, 0.0372], ["Ge", 0.3671, 0.1184, 0.037], ["Ge", 0.1349, 0.8694, 0.0515], ["Ge", 0.3775, 0.6327, 0.0433], ["Ge", 0.6226, 0.3717, 0.041], ["Ge", 0.8682, 0.1186, 0.0446], ["Ge", 0.6216, 0.8786, 0.04], ["Ge", 0.874, 0.6196, 0.043], ["Ge", 0.9819, 0.2433, 0.0006], ["Ge", 0.259, 0.9543, 0.9993], ["Ge", 0.0212, 0.74, 0.0108], ["Ge", 0.2244, 0.5419, 0.0025], ["Ge", 0.514, 0.2323, 0.998], ["Ge", 0.7309, 0.0229, 0.9965], ["Ge", 0.4854, 0.7674, 0.9976], ["Ge", 0.7753, 0.4718, 0.999], ["Ta", 0.108, 0.2481, 0.7755], ["O", 0.69, 0.557, 0.5915], ["O", 0.1167, 0.6442, 0.9827], ["O", 0.3666, 0.517, 0.5572], ["O", 0.2352, 0.934, 0.6251], ["Ta", 0.0717, 0.5096, 0.529], ["O", 0.6293, 0.155, 0.8489], ["O", 0.5052, 0.9796, 0.7374], ["Sr", 0.9605, 0.1793, 0.519], ["O", 0.5746, 0.7144, 0.9607], ["Sr", 0.5757, 0.8557, 0.5958], ["O", 0.8513, 0.7179, 0.7578], ["Ta", 0.4594, 0.1387, 0.8624], ["O", 0.0292, 0.0211, 0.8895], ["O", 0.7072, 0.0051, 0.6453], ["O", 0.7346, 0.2789, 0.6544], ["O", 0.4502, 0.2729, 0.8199], ["O", 0.9885, 0.3512, 0.8009], ["O", 0.2517, 0.8451, 0.548], ["O", 0.9964, 0.4699, 0.478], ["Ta", 0.8584, 0.8818, 0.5136], ["O", 0.7819, 0.012, 0.5309], ["Sr", 0.294, 0.16, 0.671], ["Ta", 0.3608, 0.3411, 0.777], ["O", 0.111, 0.2585, 0.652], ["O", 0.4551, 0.2994, 0.5363], ["O", 0.6217, 0.9002, 0.8791], ["O", 0.4865, 0.9535, 0.4701], ["O", 0.8974, 0.0372, 0.6144], ["O", 0.6628, 0.8572, 0.7041], ["O", 0.3556, 0.4998, 0.7696], ["O", 0.3887, 0.7552, 0.8673], ["O", 0.7529, 0.5006, 0.9462], ["O", 0.9239, 0.6048, 0.6287], ["O", 0.6457, 0.8477, 0.7929], ["Ta", 0.1498, 0.3988, 0.6321], ["O", 0.4684, 0.3047, 0.9541], ["O", 0.0302, 0.5697, 0.8438], ["Ta", 0.6185, 0.3202, 0.6974], ["O", 0.9264, 0.5816, 0.5473], ["O", 0.9043, 0.9625, 0.7783], ["O", 0.2727, 0.9667, 0.7067], ["O", 0.9894, 0.1919, 0.737], ["O", 0.4291, 0.7563, 0.7041], ["O", 0.7092, 0.122, 0.7206], ["O", 0.4608, 0.976, 0.5476], ["Sr", 0.7205, 0.7203, 0.9118], ["O", 0.7865, 0.9955, 0.9453], ["O", 0.5204, 0.1745, 0.6767], ["O", 0.9607, 0.9843, 0.4764], ["O", 0.7976, 0.8061, 0.4662], ["Ta", 0.9498, 0.8916, 0.855], ["O", 0.1122, 0.0622, 0.562], ["O", 0.0158, 0.8481, 0.6238], ["O", 0.6358, 0.1797, 0.5857], ["O", 0.3694, 0.8628, 0.9791], ["O", 0.1272, 0.1177, 0.8051], ["Ta", 0.3202, 0.8617, 0.6692], ["O", 0.2874, 0.8211, 0.4666], ["O", 0.1908, 0.3871, 0.515], ["O", 0.4421, 0.4959, 0.4735], ["O", 0.3331, 0.2761, 0.4648], ["Ta", 0.9226, 0.4593, 0.8367], ["O", 0.1817, 0.312, 0.9408], ["O", 0.7583, 0.2142, 0.9135], ["O", 0.8789, 0.3528, 0.9785], ["O", 0.4253, 0.8007, 0.7885], ["O", 0.2146, 0.341, 0.8095], ["Ta", 0.0669, 0.6845, 0.6476], ["Sr", 0.5366, 0.3959, 0.5971], ["Sr", 0.6601, 0.3357, 0.8023], ["O", 0.1316, 0.6348, 0.4425], ["Sr", 0.2526, 0.603, 0.8395], ["O", 0.3351, 0.2123, 0.8894], ["O", 0.1798, 0.6264, 0.5263], ["O", 0.9007, 0.9719, 0.7013], ["Ta", 0.5457, 0.8086, 0.7436], ["O", 0.4694, 0.9461, 0.6546], ["O", 0.767, 0.7723, 0.5477], ["Ta", 0.9931, 0.9739, 0.9432], ["O", 0.9973, 0.8516, 0.5441], ["O", 0.8096, 0.1911, 0.7936], ["O", 0.7253, 0.3917, 0.7307], ["O", 0.9397, 0.8319, 0.9083], ["O", 0.1001, 0.8132, 0.7508], ["O", 0.7817, 0.2427, 0.48], ["O", 0.7735, 0.7806, 0.6262], ["O", 0.3121, 0.3911, 0.6374], ["O", 0.2047, 0.7357, 0.6776], ["Ta", 0.5042, 0.8275, 0.8413], ["Sr", 0.245, 0.9332, 0.7855], ["O", 0.6252, 0.6558, 0.7533], ["O", 0.2481, 0.2573, 0.7398], ["Ta", 0.7291, 0.6945, 0.8023], ["Sr", 0.3598, 0.5556, 0.693], ["Ta", 0.695, 0.0555, 0.8911], ["O", 0.9509, 0.8572, 0.9842], ["O", 0.6238, 0.6364, 0.4472], ["Ta", 0.8203, 0.3607, 0.9164], ["O", 0.4445, 0.7358, 0.5321], ["Sr", 0.1213, 0.2093, 0.8806], ["Sr", 0.7636, 0.5985, 0.6978], ["O", 0.3156, 0.5036, 0.9626], ["O", 0.3238, 0.4533, 0.8808], ["Ta", 0.3562, 0.392, 0.5074], ["O", 0.0896, 0.8543, 0.8324], ["O", 0.6132, 0.1263, 0.4392], ["O", 0.53, 0.0848, 0.9101], ["O", 0.6319, 0.1378, 0.9847], ["Ta", 0.8523, 0.1056, 0.7516], ["O", 0.1137, 0.5249, 0.6685], ["O", 0.7998, 0.5349, 0.805], ["O", 0.6106, 0.6806, 0.8438], ["O", 0.8674, 0.2555, 0.5786], ["O", 0.0847, 0.4279, 0.5806], ["Ta", 0.3891, 0.8769, 0.511], ["Ta", 0.3258, 0.3678, 0.9272], ["Ta", 0.8167, 0.6488, 0.5846], ["O", 0.1545, 0.967, 0.9587], ["Ta", 0.1221, 0.9159, 0.579], ["Ta", 0.776, 0.1726, 0.6122], ["O", 0.8385, 0.7671, 0.8388], ["Ta", 0.8616, 0.9106, 0.6483], ["O", 0.3875, 0.7198, 0.6148], ["O", 0.9653, 0.3661, 0.8886], ["O", 0.1611, 0.6774, 0.6005], ["O", 0.8228, 0.0137, 0.8586], ["Ta", 0.3128, 0.6712, 0.5674], ["O", 0.7629, 0.4297, 0.869], ["Sr", 0.5956, 0.1321, 0.5165], ["O", 0.4963, 0.3142, 0.7412], ["O", 0.9441, 0.7584, 0.6857], ["O", 0.4198, 0.9948, 0.8381], ["O", 0.9883, 0.1408, 0.9596], ["O", 0.5575, 0.4508, 0.6715], ["Ta", 0.5883, 0.0237, 0.6901], ["O", 0.1213, 0.1385, 0.4492], ["Ta", 0.9502, 0.8376, 0.7393]]}, "definitions": "The barrier for holes is the channel's valence edge less the insulator's, and that for electrons is the insulator's conduction edge less the channel's. By our own rule, the glass's valence edge passes over one filled level for every 20 anions, which in oxides usually puts it 0.2 to 0.7 eV under the highest, and with nitrogen can put it further. Its conduction edge passes over up to as many empty levels that are spread over fewer than ten atoms.", "run_times": ["r²SCAN and HSE06 on the channel's crystal in our DFT code (8 atoms): 44 s on 16 vCPUs (Intel Xeon).", "melt, quench and vibrations of the glass with PET-MAD, 6 runs (97 atoms): 880 to 2,720 s each on 4 vCPUs (AMD EPYC, Intel Xeon).", "r²SCAN relaxation of the glass in our DFT code, 6 runs (97 atoms): 278 to 784 s each on 16 vCPUs (AMD EPYC, Intel Xeon).", "levels of the glass in our DFT code, once with HSE06 and twice with dielectric-dependent PBE0, 6 runs (97 atoms): 227 to 385 s each on 16 vCPUs (AMD EPYC, Intel Xeon).", "melt and quench of the insulator on the channel with PET-MAD, 10 runs (226 atoms): 531 to 2,724 s each on 16 vCPUs (AMD EPYC, Intel Xeon).", "r²SCAN relaxation of the stack in our DFT code, 10 runs (226 atoms): 193 to 867 s each on 16 vCPUs (AMD EPYC, Intel Xeon)."]}